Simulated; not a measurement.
{"formula": "Nb2Ga", "space_group": "I4/mcm", "property": "plasma frequency and Fermi velocity", "method": {"name": "r²SCAN", "program": "The DFT code and BoltzTraP2 26.3.1", "known_error": "In our tests on 28 metals, its plasma frequencies missed the measured ones by 13% in the median and were mostly too high, most of all in the magnets Fe and FeSn, at 1.7 and 2.6 times the measured."}, "notes": ["BoltzTraP2 interpolated the bands from 196 irreducible k-points. The sums over the Fermi surface are at 300 K, without spin–orbit coupling. The plasma frequency is Drude's, unscreened. All electrons are taken to have one mean free path λ, which isn't calculated. Correlations that make electrons heavier are left out."], "caution": "The crystal's structure or ground state is in some doubt; see the notes after the results.", "structure": {"cell": {"a": 6.276, "c": 5.19}, "sites": [["Nb", "8h", 0.1554, 0.6554, 0], ["Ga", "4a", 0, 0, 0.25]], "relaxed_in": "r²SCAN", "starting_structure": "a calculated one from the Alexandria database"}, "values": {"plasma_frequency_eV": 3.82, "rms_fermi_velocity_1e5_m_per_s": 4.21, "resistivity_times_mean_free_path_1e-16_ohm_m2": 14.5, "lowest_plasma_frequency_eV": 3.47, "highest_plasma_frequency_eV": 4.44, "resistivity_times_mean_free_path_along_best_axis_1e-16_ohm_m2": 10.2, "resistivity_times_mean_free_path_along_worst_axis_1e-16_ohm_m2": 18.5}, "ground_state": {"method": "r²SCAN", "program": "dft", "energy_above_hull_meV_per_atom": 39, "magnetic_order": "none"}, "notes_on_the_results": {"notes": ["The plasma frequency is 3.47 eV in the ab plane and 4.44 along c, with a root mean square of 3.82. On their own k-mesh, these sums have 0.54 states per eV and atom at the Fermi level.", "The resistivity times λ is 18.5 × 10⁻¹⁶ Ω m² in the ab plane and 10.2 along c, with a harmonic mean of 14.5.", "The remaining notes are on the crystal's structure and ground state.", "Another structure of this formula, one built by analogy with a form of Nb₂Al, in space group P4_2/mnm, lies 26 meV per atom below the crystal."]}, "run_times": {"this_property": ["r²SCAN single point with band energies, 3 runs (6 atoms, 8×8×8 k-mesh): from 8 s (bands at 75 k-points) to 22 s (bands at 320 k-points) on 4 vCPUs (AMD EPYC), summing to 41 s.", "BoltzTraP2, band interpolation and Boltzmann transport, 2 runs (6 atoms, 4 bands): 5 s (75 irreducible k-points) and 5 s (196 irreducible k-points) on 4 vCPUs (Intel Xeon).", "Together these used 3.4 vCPU-minutes."]}}